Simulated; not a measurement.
{"formula": "La2RuPdC", "space_group": "P4/mmm", "property": "relaxed structure and formation energy", "method": {"name": "r²SCAN", "program": "dft", "known_error": "On alloys and other crystals with few anions or none in our tests, it missed measured formation enthalpies by 0.05 eV per atom and volumes by 1.5% on average. Its competing phases and elements may have used any of our builds. Put on one zero, their energies agreed within 0.13 meV per atom in nine of ten, but about one magnetic run in fifty ended in another state."}, "notes": ["A learned potential took the relaxation's first steps, and DFT finished it. No distortion of lower symmetry was looked for, except any that an order of spins or orbitals brings, so the crystal may be unstable against one.", "The hull is built from a list of measured and predicted phases of these elements, in the same method. Most of those were relaxed by a learned potential and then loosely by DFT, which in a few left the potential's cell as it was.", "In our tests the cohesive energies of 22 transition metals missed by 0.4 eV per atom on average, and a compound carries its elements' errors in proportion.", "The states at the Fermi level are averaged over about 0.1 eV.", "Our list of phases has no other structure of this formula, so none was compared."], "values": {"formation_energy_eV_per_atom": -0.437, "energy_above_hull_meV_per_atom": 88, "cohesive_energy_eV_per_atom": 5.61, "band_gap_eV": 0.0, "states_at_fermi_level_per_eV_per_atom": 0.5, "unenhanced_sommerfeld_coefficient_mJ_per_K2_per_mol_of_atoms": 1.18, "density_g_per_cm3": 7.61, "volume_Å3_per_atom": 21.71, "magnetic_order": "none", "dimensions_of_bonding": 3, "is_polar": false, "nearest_neighbours_Å": {"Ru–C": 1.93, "La–C": 2.65, "La–Pd": 3.28}, "neighbours": {"La": "2 C at 2.65 Å (180° apart), 4 Ru at 3.28 Å, 4 Pd at 3.28 Å and 6 La (4 at 3.75 and 2 at 3.86 Å)", "Ru": "2 C at 1.93 Å (180° apart) and 8 La at 3.28 Å", "Pd": "8 La at 3.28 Å", "C": "2 Ru at 1.93 Å (180° apart) and 4 La at 2.65 Å [CRu₂La₄ octahedron]"}, "shortest_distances_of_other_pairs_Å": {"Ru–Pd": 3.75, "Ru–Ru": 3.86, "Pd–Pd": 3.86}, "lowest_mixture_of_other_formulas": [{"formula": "La7Ru4C9", "space_group": "C2/m", "share_of_atoms": 0.444, "formation_energy_eV_per_atom": -0.371, "structure_is_by_analogy": true}, {"formula": "LaPd", "space_group": "Cmcm", "share_of_atoms": 0.4, "formation_energy_eV_per_atom": -0.844, "structure_is_from": "the Materials Project"}, {"formula": "LaRu", "space_group": "P6_3/mmc", "share_of_atoms": 0.089, "formation_energy_eV_per_atom": -0.244, "structure_is_from": "OQMD"}, {"formula": "Ru", "share_of_atoms": 0.067}], "energy_above_that_mixture_meV_per_atom": 88}, "structure": {"cell": {"a": 5.305, "c": 3.857}, "sites": [["La", "2e", 0, 0.5, 0.5], ["Ru", "1a", 0, 0, 0], ["Pd", "1c", 0.5, 0.5, 0], ["C", "1b", 0, 0, 0.5]], "relaxed_in": "r²SCAN", "before_relaxation": {"source": "a calculated one from the Alexandria database", "space_group": "P4/mmm", "cell": {"a": 5.306, "c": 3.884}, "sites": [["La", "2e", 0, 0.5, 0.5], ["Ru", "1a", 0, 0, 0], ["Pd", "1c", 0.5, 0.5, 0], ["C", "1b", 0, 0, 0.5]]}}, "notes_on_the_results": {"notes": ["The formation energy is relative to double hcp La, hcp Ru, fcc Pd (ferromagnetic in r²SCAN, unlike the real metal; the moments lower that metal by about 10 meV per Pd atom) and graphite.", "No lower state came from starting with parallel or opposed spins."]}, "run_times": {"relaxation_and_ground_state": ["The learned potential PET-MAD, first guess at the structure, which DFT may not use (5 atoms): 14 s on 4 vCPUs (Intel Xeon).", "r²SCAN single point, 12 runs: from 4 s (5 atoms, 72 k-points, spin-polarised) to 14 s (10 atoms, 160 k-points, spin-polarised, light settings) on 4 vCPUs (AMD EPYC), summing to 84 s.", "r²SCAN relaxation, 2 runs (5 atoms): 7 s (350 k-points, 5 steps) and 10 s (784 k-points, 4 steps) on 4 vCPUs (AMD EPYC).", "r²SCAN single point with band energies (5 atoms, 432 k-points, bands at 213 k-points): 9 s on 4 vCPUs (AMD EPYC).", "Together these used 8.3 vCPU-minutes."]}}